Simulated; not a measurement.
{"formula": "SrHfN2", "space_group": "R-3m", "property": "point defect", "of": {"defect": "interstitial Sr"}, "method": {"name": "r²SCAN supercell at one k-point, searched from several starting structures in PBEsol, corrected for its size, and set against HSE06's band edges", "program": "VASP 6.6.1, with our DFT code for the band edges and the permittivity, and pydefect 0.10.1 for the correction", "known_error": "This sort of defect wasn't checked systematically, but donors' levels deeper than 0.1 eV were 0.4 eV from measured ones on average, and anion vacancies' 0.6 eV; formation energies were 0.5 eV off for Schottky and Frenkel pairs, nearly all in halides, and a like calculation of neutral oxygen vacancies was 0.8 eV off."}, "notes": ["Charges from +2 to 0 were calculated, in a supercell of 64 atoms whose images lie 9.7 Å apart. There, at one mean-value k-point, away from Γ, VASP relaxed six defect structures with PBEsol, and then, with r²SCAN, the best at each charge that the defect held. A relaxation stops, often at its first step in the second functional, once it is predicted to gain under 4 meV more in the first or 8 meV in the second, and that gain is counted. One that runs out of steps may have up to 50 meV left. The size correction (after Kumagai and Oba) uses a static permittivity of 39 to 143 by axis.", "N₂ is taken as no richer than at 1000 K and 1 bar, and all else is at 0 K.", "Only its likeliest places were calculated, so a lower one may have been missed. Only the nearest neighbours are listed, so longer bonds may be left out.", "The remaining notes are on the crystal's structure and ground state.", "A real form can lie above another if it is made at high pressure or temperature. DFT can also misrank two forms, as r²SCAN puts rutile above anatase, and hcp Co above bcc."], "caution": "Some of these results are doubtful; see the notes after them.", "structure": {"cell": {"a": 3.341, "c": 17.712}, "sites": [["Sr", "3a", 0, 0, 0], ["Hf", "3b", 0, 0, 0.5], ["N", "6c", 0, 0, 0.2328]], "relaxed_in": "r²SCAN", "starting_structure": "a calculated one from the Materials Project"}, "values": {"host_band_gap_eV": 1.19, "stable_charges": [2, 1, 0], "further_charges_may_be_stable": true, "transition_levels": [{"charges": "+2/+1", "above_valence_band_eV": 1.19, "below_conduction_band_eV": 0.0, "kind": "shallow donor"}, {"charges": "+1/0", "above_valence_band_eV": 1.19, "below_conduction_band_eV": 0.0, "kind": "shallow donor"}], "formation_energy_with_fermi_level_at_valence_band_top_eV": {"+2": 5.57, "+1": 6.75, "0": 7.94}, "formation_energy_with_fermi_level_in_mid_gap_eV": 6.76, "growth_for_these_energies": {"favours_the_defect": "most", "chemical_potentials_from_elements_at_0_K_eV": {"Sr": 0.0}, "in_equilibrium_with": ["elemental Sr"]}, "opposite_growth": {"chemical_potentials_from_elements_at_0_K_eV": {"Sr": -1.16}, "in_equilibrium_with": ["N₂ gas at 1000 K and 1 bar", "solid SrHf₄N₆ from Alexandria"], "adds_to_formation_energy_eV": 1.16}}, "ground_state": {"method": "r²SCAN", "program": "our DFT code", "energy_above_hull_meV_per_atom": 17, "magnetic_order": "none"}, "notes_on_the_results": {"notes": ["Aligned by the mean electrostatic potential, HSE06's valence-band top lies 0.45 eV below r²SCAN's, and its conduction-band bottom 0.09 eV above r²SCAN's, whose gap is 0.65 eV with the supercell's settings. These values leave out spin–orbit coupling, which narrows the ground state's gap by 0.04 eV. Unless it is said below, a deep level stays put while those edges move, so its depth changes by that edge's shift.", "The level (+2/+1) is shallow: no deeper state of its electron was found by a search that began in PBEsol, and a hydrogen-like model with a calculated band mass of 0.29 free-electron masses binds it by under 0.01 eV. The level (+1/0) is shallow: no deeper state of its electron was found by a search that began in PBEsol, and a hydrogen-like model with a calculated band mass of 0.29 free-electron masses binds it by under 0.01 eV.", "At a charge of +2, it has 4 N at 2.32 to 2.41 Å, 3 Sr at 2.58 Å and 1 Hf at 2.64 Å.", "No run was made at a negative charge, since the search stops where PBEsol shows no level of the defect's own for more electrons, so such a state isn't ruled out.", "The remaining notes are on the crystal's structure and ground state.", "The crystal lies 17 meV per atom above another structure of this formula, one from the Materials Project in space group P4/nmm.", "At its size, the gap in r²SCAN is typically 20 to 40% too narrow, by our tests, and can be under half the real one."]}, "run_times": {"this_property": ["Our DFT code, r²SCAN single point (4 atoms, 196 k-points): 7 s on 4 vCPUs (Intel Xeon).", "Our DFT code, HSE06 single point (4 atoms, 256 k-points): 21 s on 16 vCPUs (AMD EPYC).", "Our DFT code, r²SCAN single point with band energies (4 atoms, 432 k-points, bands at 4 k-points): 10 s on 4 vCPUs (Intel Xeon).", "Our DFT code, r²SCAN DFPT Γ-point phonons, permittivity and Born charges with their ground state (4 atoms, 400 k-points, 1,350-point k-mesh for the density and further k-points of its own for the field's response): 3.5 min on 4 vCPUs (AMD EPYC).", "pydefect, finite-size charge corrections, 5 runs: 2 to 3 s each on 4 vCPUs, summing to 11 s.", "Its runs, timed or not, include those on the perfect crystal, and any on an element, but not those behind its hull of competing phases."]}}